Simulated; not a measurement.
{"formula": "Hg3ZrSe2Cl6", "space_group": "P2_1/c", "property": "orbital make-up of the electronic states", "method": {"name": "r²SCAN+rVV10, with Löwdin's projections of the states", "program": "our DFT code", "known_error": "In our tests on 61 crystals, our DFT code and VASP agreed within 0.05 eV on a centre and 1 point on a share nine times in ten, but another choice of orbitals often changes a share by 10 to 60% of itself, and typically moves a centre by 0.1 eV, or by 0.3 for an early metal's d and 0.7 for a metal's p."}, "notes": ["Our DFT code projects the states on free atoms' orbitals, made orthogonal by Löwdin's method, and our own script averages over energy, so counts and shares are approximate.", "A shell's centre is the mean energy of the middle 80% of its filled states, over all its element's atoms, and its marks are the means around their 10% and 90% points. Its count includes its share of the bonds, so a formally empty shell has one too.", "Energies are from the valence-band top, and states are counted down to −17 eV. A shell may have gaps between its marks, so its centre is a mean and needn't be a level. Weight in a distant band can pull a mark far out, and the centre too.", "The shares of the highest filled and the lowest empty state are means over any states that are degenerate with them. Those within 0.3 eV can differ, since a flatter band nearby can outweigh that state.", "The rest of the states lies in shells that aren't named, such as most elements' outer s, or in no orbital, as between the atoms. Most metals' empty p shells aren't projected on, so their neighbours' counts and shares take in part of that weight.", "These states are calculated without spin–orbit coupling, which would split Hg 5d and Se 4p.", "The remaining notes are on the crystal's structure and ground state.", "The gap of a halide in r²SCAN+rVV10 is typically 25 to 35% too narrow, by our tests."], "structure": {"cell": {"a": 6.549, "b": 7.509, "c": 13.154, "beta": 92.37}, "sites": [["Hg", "2a", 0, 0, 0], ["Hg", "4e", 0.0039, 0.1984, 0.264], ["Zr", "2d", 0.5, 0, 0.5], ["Se", "4e", 0.1885, 0.5394, 0.6699], ["Cl", "4e", 0.1784, 0.6468, 0.9411], ["Cl", "4e", 0.3508, 0.0564, 0.6666], ["Cl", "4e", 0.3637, 0.2148, 0.9319]], "relaxed_in": "r²SCAN+rVV10", "starting_structure": "a measured one from the Crystallography Open Database"}, "values": {"filled_shells": {"Hg 5d": {"electrons_per_atom": 9.9, "centre_eV": -5.46, "lower_mark_eV": -6.2, "upper_mark_eV": -4.6}, "Zr 4d": {"electrons_per_atom": 2.4, "centre_eV": null, "lower_mark_eV": null, "upper_mark_eV": -1.5}, "Se 4p": {"electrons_per_atom": 4.6, "centre_eV": -1.8, "lower_mark_eV": null, "upper_mark_eV": -0.4}, "Cl 3p": {"electrons_per_atom": 5.5, "centre_eV": -1.71, "lower_mark_eV": -3.3, "upper_mark_eV": -0.5}}, "shares_within_0.3_eV_of_the_valence_band_top_percent": {"Cl 3p": 62, "Se 4p": 26, "Hg 5d": 5, "Zr 4d": 1, "the rest": 7}, "shares_within_0.3_eV_of_the_conduction_band_bottom_percent": {"Zr 4d": 39, "Se 4p": 22, "Cl 3p": 5, "Hg 5d": 2, "the rest": 32}, "shares_of_the_highest_filled_state_percent": {"Cl 3p": 60, "Se 4p": 29, "Hg 5d": 4, "Zr 4d": 1, "the rest": 6}, "shares_of_the_lowest_empty_state_percent": {"Zr 4d": 39, "Se 4p": 24, "Hg 5d": 3, "Cl 3p": 3, "the rest": 32}}, "ground_state": {"method": "r²SCAN+rVV10", "program": "our DFT code", "energy_above_hull_meV_per_atom": 0, "magnetic_order": "none"}, "notes_on_the_results": {"notes": ["Part of Zr 4d lies far down, among the s bands, which pull its lower mark down to −12.4 eV, and can pull its centre too, which comes out at −3.44 eV, so neither is given as a value.", "Part of Se 4p lies far down, among the s bands, which pull its lower mark down to −5.6 eV, so that isn't given as a value."]}, "run_times": {"this_property": ["Our DFT code, r²SCAN+rVV10 single point with density of states (24 atoms, 48 k-points, 360-point k-mesh for the density of states): 90 s on 16 vCPUs (AMD EPYC)."]}}